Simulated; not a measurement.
{"formula": "Cs3HoSc2Te6", "space_group": "C2/m", "property": "effective masses", "method": {"name": "r²SCAN+rVV10 without spin–orbit coupling or phonons, as the bare bands' conductivity masses, averaged over each edge's carriers at 300 K", "program": "Our DFT code and BoltzTraP2 26.3.1", "known_error": "We have no test with 4f electrons in the core, and in our tests against HSE06 with spin–orbit coupling, r²SCAN's mean masses were 8% off for the electrons of 12 semiconductors and 13% off for the holes of nine, which were mostly too light."}, "notes": ["A carrier's mass is the harmonic mean over directions.", "The distance to the next band is the least at one k-point, among the states within 0.1 eV of the edge.", "Spin–orbit coupling on its heavy atoms can change the masses markedly.", "Real 4f levels, which are left out, can lie within the gap, and then take the place of a band edge.", "Coordinates of k are in the reciprocal axes of the conventional cell.", "The remaining notes are on the crystal's structure and ground state.", "Ho is calculated as trivalent, with its 4f electrons held in the core, so their moment and levels are left out. Its PAW file is pslibrary's, regenerated with an added f projector that was set by agreement with VASP.", "The gap in r²SCAN+rVV10 is typically 20 to 30% too narrow, by our tests.", "With spin–orbit coupling a gap in r²SCAN+rVV10 is usually too narrow, so it needn't be nearer the real one than the gap without.", "The ground state's values with spin–orbit coupling are our DFT code's without it, plus the changes that VASP finds in r²SCAN, since our DFT code can't add it with our PAW files that hold 4f electrons in the core."], "caution": "Some of these results are doubtful; see the notes after them.", "structure": {"cell": {"a": 7.569, "b": 13.108, "c": 9.164, "beta": 105.99}, "sites": [["Cs", "2a", 0, 0, 0], ["Cs", "4g", 0, 0.3372, 0], ["Ho", "2d", 0, 0.5, 0.5], ["Sc", "4h", 0, 0.1671, 0.5], ["Te", "4i", 0.2179, 0, 0.6836], ["Te", "8j", 0.2334, 0.3284, 0.6854]], "relaxed_in": "r²SCAN+rVV10", "starting_structure": "a calculated one from the Alexandria database"}, "values": {"electron_mass_mₑ": 0.56, "electron_masses_by_direction_mₑ": {"along a": 0.5, "along b": 0.5, "normal to the ab plane": 0.76}, "electron_density_of_states_mass_mₑ": 1.5, "effective_density_of_conduction_states_at_300_K_per_cm3": 4.4e+19, "conduction_bottom_at": "zone-boundary point k = (0.5, 0.5, −0.5)", "distance_to_the_next_conduction_band_eV": 0.17, "hole_mass_mₑ": 0.48, "hole_masses_by_direction_mₑ": {"along a": 0.34, "along b": 0.34, "normal to the ab plane": 3.0}, "hole_density_of_states_mass_mₑ": 0.99, "effective_density_of_valence_states_at_300_K_per_cm3": 2.5e+19, "valence_top_at": "Γ", "distance_to_the_next_valence_band_eV": 0.0}, "ground_state": {"method": "r²SCAN+rVV10", "program": "our DFT code", "energy_above_hull_meV_per_atom": 6, "magnetic_order_without_4f_moments": "none"}, "notes_on_the_results": {"notes": ["Two bands meet at the valence top, to within 5 meV.", "HSE06 puts the conduction bottom at zone-boundary point k = (0, 1, 0), so the electrons' masses may differ from these.", "The remaining notes are on the crystal's structure and ground state.", "The ground state's band edges weren't searched for again with spin–orbit coupling, so its gap with that may be too wide."]}, "run_times": {"this_property": ["Our DFT code, r²SCAN+rVV10 single point with band energies, 6 runs (12 atoms, 3×3×3 k-mesh): from 12 s (bands at 42 k-points) to 46 s (bands at 320 k-points) on 16 vCPUs (Intel Xeon), summing to 3.3 min.", "BoltzTraP2, band interpolation and Boltzmann transport (12 atoms, 6 bands, 795 irreducible k-points): 22 s on 4 vCPUs (AMD EPYC).", "Together these used 54 vCPU-minutes."]}}